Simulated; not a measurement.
{"formula": "MgZnPdF6", "space_group": "P-31c", "property": "orbital make-up of the electronic states", "method": {"name": "r²SCAN, with Löwdin's projections of the states", "program": "our DFT code", "known_error": "In our tests on 61 crystals, our DFT code and VASP agreed within 0.05 eV on a centre and 1 point on a share nine times in ten, but another choice of orbitals often changes a share by 10 to 60% of itself, and typically moves a centre by 0.1 eV, or by 0.3 for an early metal's d and 0.7 for a metal's p."}, "notes": ["Our DFT code projects the states on free atoms' orbitals, made orthogonal by Löwdin's method, and our own script averages over energy, so counts and shares are approximate.", "A shell's centre is the mean energy of the middle 80% of its filled states, over all its element's atoms, and its marks are the means around their 10% and 90% points. Its count includes its share of the bonds, so a formally empty shell has one too.", "What a shell has below the lowest energy that is counted, as in the 2s bands of N, O and F, is left out, so its count can be short.", "In our tests against measurement (in arXiv:1505.05245 and arXiv:2007.11150), r²SCAN put the d states of Zn and Cd 1.6 to 3.2 eV too high.", "Energies are from the valence-band top, and states are counted down to −12 eV, or −17 for Zn 3d. A shell may have gaps between its marks, so its centre is a mean and needn't be a level. Weight in a distant band can pull a mark far out, and the centre too.", "The shares of the highest filled and the lowest empty state are means over any states that are degenerate with them. Those within 0.3 eV can differ, since a flatter band nearby can outweigh that state.", "The rest of the states lies in shells that aren't named, such as most elements' outer s, or in no orbital, as between the atoms. Most metals' empty p shells aren't projected on, so their neighbours' counts and shares take in part of that weight.", "The remaining notes are on the crystal's structure and ground state.", "r²SCAN can choose the wrong magnetic order, or give one to a crystal that really has none."], "caution": "The crystal's structure or ground state is in some doubt; see the notes after the results.", "values": {"filled_shells": {"Zn 3d": {"electrons_per_atom": 10.0, "centre_eV": -3.72, "lower_mark_eV": -5.3, "upper_mark_eV": -1.6}, "Pd 4d": {"electrons_per_atom": 8.3, "centre_eV": -1.27, "lower_mark_eV": -4.6, "upper_mark_eV": -0.1}, "F 2p": {"electrons_per_atom": 5.8, "centre_eV": -3.54, "lower_mark_eV": -5.4, "upper_mark_eV": -1.6}}, "shares_within_0.3_eV_of_the_valence_band_top_percent": {"Pd 4d": 62, "F 2p": 33, "Zn 3d": 3, "the rest": 3}, "shares_within_0.3_eV_of_the_conduction_band_bottom_percent": {"Pd 4d": 78, "F 2p": 18, "the rest": 4}, "shares_of_the_highest_filled_state_percent": {"Pd 4d": 52, "F 2p": 40, "Zn 3d": 5, "the rest": 3}, "shares_of_the_lowest_empty_state_percent": {"Pd 4d": 78, "F 2p": 17, "the rest": 5}}, "structure": {"cell": {"a": 5.219, "c": 9.154}, "sites": [["Mg", "2c", "1/3", "2/3", 0.25], ["Zn", "2d", "2/3", "1/3", 0.25], ["Pd", "2b", 0, 0, 0], ["F", "12i", 0.0061, 0.3524, 0.1341]], "relaxed_in": "r²SCAN", "starting_structure": "a calculated one from the Alexandria database"}, "ground_state": {"method": "r²SCAN", "program": "our DFT code", "energy_above_hull_meV_per_atom": 30, "magnetic_order": "antiferromagnetic"}, "notes_on_the_results": {"notes": ["The remaining notes are on the crystal's structure and ground state.", "Without a U, the gap in r²SCAN of a compound with moments on an open d shell can be several times too narrow."]}, "run_times": {"this_property": ["Our DFT code, r²SCAN single point with density of states (18 atoms, 108 k-points, 864-point k-mesh for the density of states, spin-polarised): 38 s on 16 vCPUs (AMD EPYC)."]}}